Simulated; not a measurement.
{"formula": "Na2Ba2UO2S4", "space_group": "P-1", "property": "point defect", "of": {"defect": "K on Ba's site"}, "method": {"name": "DD-RSH-CAM supercell at one k-point, with the atoms held where r²SCAN left them after a search in PBEsol, and corrected for its size", "program": "VASP 6.6.1, with our DFT code for the band gap and the permittivities, and pydefect 0.10.1 for the correction", "known_error": "Four deep acceptors' levels were 0.4 to 1.2 eV deeper than measured."}, "notes": ["Charges from +1 to −1 were calculated, in a supercell of 55 atoms whose images lie 10.6 Å apart. There, at one mean-value k-point, away from Γ, VASP relaxed nine defect structures with PBEsol, and then, with r²SCAN, the best at each charge that the defect held. A relaxation stops, often at its first step in the second functional, once it is predicted to gain under 4 meV more in the first or 8 meV in the second, and that gain is counted. One that runs out of steps may have up to 50 meV left. The size correction (after Kumagai and Oba) uses a static permittivity of 10.6 to 15.3 by axis.", "Only the nearest neighbours are listed, so longer bonds may be left out.", "The remaining notes are on the crystal's structure and ground state.", "The gap in r²SCAN is typically 20 to 30% too narrow, by our tests."], "caution": "Some of these results are doubtful; see the notes after them.", "structure": {"cell": {"a": 6.394, "b": 6.744, "c": 6.793, "alpha": 81.21, "beta": 67.13, "gamma": 72.77}, "sites": [["Na", "2i", 0.1291, 0.4063, 0.2104], ["Ba", "2i", 0.4187, 0.8095, 0.3247], ["U", "1a", 0, 0, 0], ["O", "2i", 0.2353, 0.0845, 0.0445], ["S", "2i", 0.1016, 0.1988, 0.6177], ["S", "2i", 0.319, 0.6576, 0.8196]], "relaxed_in": "r²SCAN", "starting_structure": "a measured one from the Crystallography Open Database"}, "values": {"host_band_gap_eV": 3.66, "stable_charges": [0, -1], "further_charges_may_be_stable": true, "transition_levels": [{"charges": "0/-1", "above_valence_band_eV": 0.92, "below_conduction_band_eV": 2.74}]}, "ground_state": {"method": "r²SCAN", "program": "our DFT code", "energy_above_hull_meV_per_atom": 0, "magnetic_order": "none"}, "notes_on_the_results": {"notes": ["VASP then ran DD-RSH-CAM on two of the defect's structures and on the perfect cell, with the atoms held. Those are the states that were stable in r²SCAN or might become so, and the hybrid hasn't tested any other charge. The valence-band top is the perfect cell's highest level, moved by r²SCAN's step from its k-point to the true top, and the gap of 3.7 eV is DD-RSH-CAM's by our DFT code. These values leave out spin–orbit coupling, which narrows the ground state's gap by 0.07 eV. DD-RSH-CAM's share of exact exchange falls from 100% at short range to 21% at long range, which is the inverse of the crystal's electronic permittivity, and is half way between at 0.4 Å. Where a band edge is made of f levels, DD-RSH-CAM's gap can be far too wide. In our tests of CeO₂ and ThO₂, whose f shells are empty, it is 5.0 and 7.3 eV, where HSE06 gives 3.6 and 6.1.", "As the Fermi level rises through the gap, the defect's charge goes from 0 to −1. (0/−1) lies 0.92 eV above the valence-band top and 2.74 eV below the conduction-band bottom. No positive state was found to be stable in the gap (but no starting structure put a second hole into the first one's distortion).", "Counting from the valence-band top, the study from r²SCAN's energies, in HSE06's gap of 2.6 eV, has (0/−1) at 0.72 eV. That puts (0/−1) 1.84 eV below HSE06's conduction-band bottom. That study's energy at a charge of 0 isn't plain r²SCAN's, whose self-interaction tends to spread a carrier. The trapped hole's energy is taken from its orbital, as calculated in the same structure without that carrier.", "At a charge of −1, it has 2 O at 2.85 Å and 5 S at 3.24 to 3.32 Å, where Ba had 2 O at 2.79 Å and 5 S at 3.20 to 3.23 Å. At a charge of 0, with one unpaired electron and 84% of the atoms' spin on two S, it has 2 O at 2.82 to 2.89 Å and 5 S at 3.24 to 3.62 Å, where Ba had 2 O at 2.79 Å and 5 S at 3.20 to 3.23 Å.", "With self-interaction taken out, the study in r²SCAN traps a hole 0.72 eV from the valence-band top, at a charge of 0. Methods can differ by half an eV or more on such a carrier, even on one structure.", "Much of the conduction-band bottom lies on U, whose 5f levels r²SCAN misplaces, so the defect's levels are less sure than usual."]}, "run_times": {"this_property": ["Our DFT code, r²SCAN DFPT permittivity and Born charges with their ground state (11 atoms, 120 k-points, 288-point k-mesh for the field's response in a reduced basis, 8×8×8 k-mesh for the sum of the electric susceptibility): 3.5 min on 16 vCPUs (AMD EPYC).", "Our DFT code, RPA@r²SCAN dielectric matrix at one q-point with its ground state (11 atoms, 4 k-points, 1,074 empty bands, 150 eV screening cutoff): 41 s on 16 vCPUs (Intel Xeon).", "Our DFT code, DD-RSH-CAM single point (11 atoms, 75 k-points): 99 s on 32 vCPUs (Intel Xeon).", "Our DFT code, DD-RSH-CAM's screened stand-in single point with band energies (11 atoms, 75 k-points, bands at 4 k-points): 2.4 min on 32 vCPUs (Intel Xeon).", "Our DFT code, r²SCAN single point (11 atoms, 36 k-points): 7 s on 4 vCPUs (AMD EPYC).", "Our DFT code, HSE06 single point with band energies (11 atoms, 75 k-points, bands at 4 k-points): 3.0 min on 32 vCPUs (AMD EPYC).", "Our DFT code, r²SCAN single point with band energies (11 atoms, 80 k-points, bands at 4 k-points): 20 s on 4 vCPUs (AMD EPYC).", "Our DFT code, r²SCAN DFPT Γ-point phonons, permittivity and Born charges with their ground state (11 atoms, 120 k-points, 288-point k-mesh for the field's response in a reduced basis, 8×8×8 k-mesh for the sum of the electric susceptibility): 7.3 min on 16 vCPUs (AMD EPYC).", "pydefect, finite-size charge corrections, 18 runs: 2 to 4 s each on 4 vCPUs, summing to 47 s.", "Its runs, timed or not, include those on the perfect crystal, and the semilocal search for the defect's structures."]}}